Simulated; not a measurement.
{"formula": "TcRu3", "space_group": "P6_3/mmc", "property": "relaxed structure and formation energy", "method": {"name": "r²SCAN", "program": "dft", "known_error": "On alloys and other crystals with few anions or none in our tests, it missed measured formation enthalpies by 0.05 eV per atom and volumes by 1.5% on average. Its competing phases and elements may have used any of our builds. Put on one zero, their energies agreed within 0.13 meV per atom in nine of ten, but about one magnetic run in fifty ended in another state."}, "notes": ["A learned potential took the relaxation's first steps, and DFT finished it. No distortion of lower symmetry was looked for, except any that an order of spins or orbitals brings, so the crystal may be unstable against one.", "The hull is built from a list of measured and predicted phases of these elements, in the same method. Most of those were relaxed by a learned potential and then loosely by DFT, which in a few left the potential's cell as it was.", "In our tests the cohesive energies of 22 transition metals missed by 0.4 eV per atom on average, and a compound carries its elements' errors in proportion.", "The density takes Tc's mass number as 98.", "The states at the Fermi level are averaged over about 0.1 eV.", "The formation energy is relative to hcp Tc and hcp Ru.", "Our list of phases has no other structure of this formula, so none was compared.", "The relaxed crystal is itself among the listed phases, one from the Materials Project.", "Technetium has no stable isotope, so this crystal is radioactive."], "structure": {"cell": {"a": 5.428, "c": 4.277}, "sites": [["Tc", "2c", "1/3", "2/3", 0.25], ["Ru", "6h", 0.8325, 0.665, 0.25]], "relaxed_in": "r²SCAN", "before_relaxation": {"source": "a calculated one from the Materials Project", "space_group": "P6_3/mmc", "cell": {"a": 5.439, "c": 4.277}, "sites": [["Tc", "2c", "1/3", "2/3", 0.25], ["Ru", "6h", 0.8325, 0.665, 0.25]]}}, "values": {"formation_energy_eV_per_atom": -0.07, "energy_above_hull_meV_per_atom": 0, "cohesive_energy_eV_per_atom": 6.36, "band_gap_eV": 0.0, "states_at_fermi_level_per_eV_per_atom": 0.73, "unenhanced_sommerfeld_coefficient_mJ_per_K2_per_mol_of_atoms": 1.72, "density_g_per_cm3": 12.21, "volume_Å3_per_atom": 13.64, "magnetic_order": "none", "dimensions_of_bonding": 3, "is_polar": false, "nearest_neighbours_Å": {"Tc–Ru": 2.65}, "neighbours": {"Tc": "12 Ru (6 at 2.65 and 6 at 2.71 Å) [anticuboctahedron]", "Ru": "4 Tc (2 at 2.65 and 2 at 2.71 Å) and 8 Ru (4 at 2.66, 2 at 2.70 and 2 at 2.73 Å) [anticuboctahedron]"}, "shortest_distances_of_other_pairs_Å": {"Tc–Tc": 3.79}, "lowest_mixture_of_other_formulas": [{"formula": "TcRu2", "space_group": "Cmcm", "share_of_atoms": 0.5, "formation_energy_eV_per_atom": -0.065, "structure_is_from": "Alexandria"}, {"formula": "TcRu5", "space_group": "Cm", "share_of_atoms": 0.5, "formation_energy_eV_per_atom": -0.036, "structure_is_from": "Alexandria"}], "energy_above_that_mixture_meV_per_atom": -20}, "notes_on_the_results": {"notes": ["No lower state came from starting with parallel or opposed spins."]}, "run_times": {"relaxation_and_ground_state": ["The learned potential PET-MAD, first guess at the structure, which DFT may not use (8 atoms): 16 s on 4 vCPUs (AMD EPYC).", "r²SCAN single point, 10 runs (8 atoms): from 4 s (392 k-points, light settings) to 34 s (392 k-points, spin-polarised, light settings) on 4 vCPUs, summing to 2.4 min.", "r²SCAN relaxation (8 atoms, 441 k-points, 6 steps): 12 s on 4 vCPUs (Intel Xeon 6975P-C).", "r²SCAN single point with band energies (8 atoms, 576 k-points, bands at 166 k-points): 19 s on 4 vCPUs (Intel Xeon Platinum 8124M).", "Together these used 13 vCPU-minutes."]}}